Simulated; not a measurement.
{"conductor": "CoSi2 (fluorite)", "space_group": "Fm-3m (225)", "shape": "a free-standing (100) film with both faces ending in Si", "atoms_in_the_bare_cut's_repeat": "Co4Si10", "cover_on_the_upper_face": "H", "nominal_thickness_nm_at_r²SCAN's_lattice": 1.24, "series": ["The (100) films of CoSi2 (fluorite) with both faces ending in Si, with H on the upper face", "Covers on the 1.24 nm (100) film of CoSi2 (fluorite) with both faces ending in Si"], "about": "The ballistic conductance counts the channels that are open along the current, with the atoms at rest. It's the most that this perfect periodic structure could pass, with ideal contacts, and isn't a resistivity: a real line conducts far less once it's longer than a mean free path, and roughness can scatter its surface's states most.", "method": "Plane-wave PAW DFT in VASP, in r²SCAN, PBEsol and RPBE, at 450 eV, with the datasets H, Si and Co, about 13 Å of vacuum and no dipole correction. The structure is r²SCAN's, and in PBEsol and RPBE it's scaled evenly to that method's own bulk volume, without being relaxed again. The self-consistent run, which gives the work function, has a Gaussian smearing of 0.06 eV, and k-points that span 60 Å or more. In its fixed potential we took the bands and their slopes at 1184 k-points in r²SCAN, on a mesh that is 3 times as fine near the Fermi level. Our own script then continued each level linearly across its cell of that mesh, found the chemical potential at 300 K, and averaged the number of open channels over the electrons' energies. The bulk's values are calculated likewise, along the same direction. The nominal thickness is that of a layer that holds the conductor's atoms at the bulk's mean volume for an atom. The adsorption energy is over the bare film and half of a molecule of H2, at 0 K and with no zero-point energy, so a negative one binds. 1 fΩ m² is 10⁻¹⁵ Ω m², and one quantum is 77.5 µS.", "structure_found_by": "It's a flat cut through the crystal. It keeps r²SCAN's bulk lattice along its plane, in the shortest repeat. PBEsol relaxed all its atoms, both as cut and from a shaken start with no symmetry. The shaken one ended no lower, to within 6 meV, so r²SCAN then relaxed the other. Longer repeats and other packings weren't searched, so it needn't be the lowest form, and a real film might reconstruct or break up. One H atom in each repeat was then set on the upper face at 6 places in turn, and the whole film was shaken and relaxed in PBEsol. Those ended up to 0.00 eV apart, and r²SCAN relaxed the lowest, in any symmetry that it nearly had and that cost it no energy. Other coverages, other orders and starts beneath the face weren't tried. The cover has one atom in each repeat of the bare film, or 7.1 per nm². It's perfectly ordered, so it changes the bands but scatters nothing. Its atoms lie 3.8 Å apart, in rows that are 3.8 Å apart and run at 0° to [011] and 45° to [001]. r²SCAN's relaxation has 0.1 eV of smearing, and k-points that span 40 Å or more. With those it also tried a start with parallel moments and one with mixed signs. No moment of 0.1 μB stayed that lowers the cell by 3 meV, so the final runs start with no spin.", "tests": "Our sums gave free electrons' exact conductance within 1% in one, two and three dimensions, but they can miscount at a node or a small gap, usually upwards, unless the mesh there is very fine. Several metals' bulk conductances are within about 1% of those that a second code, our DFT code, gave by another method, and CoSi's and CuAl2's within 3%. A finer mesh moved most tested bulks' by at most about 1%. In seven films, of Cu, Ru, Mo, NiAl, MoP, CoSi and NbAs, a cutoff of 600 eV, 5 Å more vacuum, denser k-points or a finer mesh for the bands moved r²SCAN's conductance by at most 1.1%, its excess energy by 0.4% and its work function by 0.03 eV (0.7%). ", "lab_check": "The conductance hasn't been checked against measurements. The work functions missed our check, on 24 clean faces of ten elements, in films of 1.5 nm or more, against Derry, Kern and Worth's recommended values (as arXiv:1902.07811 quotes them). On average r²SCAN's were 0.28 eV (5.9%) off, PBEsol's 0.20 eV (4.2%) and RPBE's 0.41 eV (8.7%), mostly too low, where our mark was 5%. Their changes between faces were 38 to 43% off, against a mark of 35%, though about 89% had the right sign.", "results": {"r²SCAN": {"ballistic_conductance_along": {"[011]": {"in_quanta_of_2e2_over_h_per_nm_of_width": 12.7, "per_area_of_the_cross_section_per_fOhm_m2": 0.796, "the_bulk's_per_fOhm_m2": 0.799, "over_the_bulk's": 0.997, "over_the_bare_film's": 0.971, "quanta_with_the_chemical_potential_shifted_by_eV": {"-0.2": 13.2, "-0.1": 13.0, "+0.1": 12.2, "+0.2": 11.3}, "conductivity_over_the_bulk's_if_all_states_had_one_lifetime": 0.825}, "[001]": {"in_quanta_of_2e2_over_h_per_nm_of_width": 12.3, "per_area_of_the_cross_section_per_fOhm_m2": 0.769, "the_bulk's_per_fOhm_m2": 0.793, "over_the_bulk's": 0.971, "over_the_bare_film's": 0.836, "quanta_with_the_chemical_potential_shifted_by_eV": {"-0.2": 12.4, "-0.1": 12.4, "+0.1": 11.8, "+0.2": 11.0}, "conductivity_over_the_bulk's_if_all_states_had_one_lifetime": 0.746}}, "density_of_states_at_the_chemical_potential_per_eV_and_atom_of_the_conductor": 0.363, "the_bulk's_density_of_states": 0.32, "mean_of_the_two_faces'_work_functions_eV": 4.76, "adsorption_energy_eV_per_atom": -0.67}, "PBEsol": {"lengths_scaled_by": 0.9999, "ballistic_conductance_along": {"[011]": {"in_quanta_of_2e2_over_h_per_nm_of_width": 12.8, "per_area_of_the_cross_section_per_fOhm_m2": 0.798, "the_bulk's_per_fOhm_m2": 0.804, "over_the_bulk's": 0.993, "over_the_bare_film's": 0.954, "quanta_with_the_chemical_potential_shifted_by_eV": {"-0.2": 13.3, "-0.1": 13.1, "+0.1": 12.1, "+0.2": 11.1}, "conductivity_over_the_bulk's_if_all_states_had_one_lifetime": 0.805}, "[001]": {"in_quanta_of_2e2_over_h_per_nm_of_width": 12.3, "per_area_of_the_cross_section_per_fOhm_m2": 0.768, "the_bulk's_per_fOhm_m2": 0.806, "over_the_bulk's": 0.953, "over_the_bare_film's": 0.824, "quanta_with_the_chemical_potential_shifted_by_eV": {"-0.2": 12.5, "-0.1": 12.4, "+0.1": 11.7, "+0.2": 10.9}, "conductivity_over_the_bulk's_if_all_states_had_one_lifetime": 0.727}}, "density_of_states_at_the_chemical_potential_per_eV_and_atom_of_the_conductor": 0.387, "the_bulk's_density_of_states": 0.337, "mean_of_the_two_faces'_work_functions_eV": 4.73, "adsorption_energy_eV_per_atom": -0.62}, "RPBE": {"lengths_scaled_by": 1.0134, "ballistic_conductance_along": {"[011]": {"in_quanta_of_2e2_over_h_per_nm_of_width": 12.8, "per_area_of_the_cross_section_per_fOhm_m2": 0.788, "the_bulk's_per_fOhm_m2": 0.783, "over_the_bulk's": 1.01, "over_the_bare_film's": 0.941, "quanta_with_the_chemical_potential_shifted_by_eV": {"-0.2": 13.2, "-0.1": 13.0, "+0.1": 11.5, "+0.2": 10.8}, "conductivity_over_the_bulk's_if_all_states_had_one_lifetime": 0.799}, "[001]": {"in_quanta_of_2e2_over_h_per_nm_of_width": 12.2, "per_area_of_the_cross_section_per_fOhm_m2": 0.754, "the_bulk's_per_fOhm_m2": 0.787, "over_the_bulk's": 0.958, "over_the_bare_film's": 0.816, "quanta_with_the_chemical_potential_shifted_by_eV": {"-0.2": 12.4, "-0.1": 12.2, "+0.1": 11.2, "+0.2": 10.6}, "conductivity_over_the_bulk's_if_all_states_had_one_lifetime": 0.723}}, "density_of_states_at_the_chemical_potential_per_eV_and_atom_of_the_conductor": 0.425, "the_bulk's_density_of_states": 0.354, "mean_of_the_two_faces'_work_functions_eV": 4.65, "adsorption_energy_eV_per_atom": -0.51}}, "agreement_on_the_conductance_per_area": {"[011]": {"range_across_methods_as_percent_of_their_mean": 1, "it_is": "within 3% of the bulk's in at least one method"}, "[001]": {"range_across_methods_as_percent_of_their_mean": 2, "it_is": "within 3% of the bulk's in at least one method"}}, "inside_the_film": {"about": "In r²SCAN. The shares of the conductance along [011] weigh each state by its projections on the atoms' spheres, which favour d orbitals.", "layers": 9, "spacings_of_the_top_layers_in_the_bulk_and_here_A": [[1.328, 1.261], [1.328, 1.382], [1.328, 1.31]], "the_cover": {"atoms_per_nm2": 7.1, "height_over_the_conductor's_highest_atom_A": 1.43, "bonds_within_1.25_times_its_shortest_A": {"Si": [1.49]}, "percent_of_the_conductance": 0.3}, "percent_of_the_conductance_by_layer_from_the_top": [["Si2", 8.1], ["Co", 18.2], ["Si2", 4.1], ["Co", 14.1], ["Si2", 4.1], ["Co", 15.0], ["Si2", 4.0], ["Co", 21.4], ["Si2", 10.8]]}, "structure_in_r²SCAN": {"repeat_A": [[3.757, 0.0, 0.0], [0.0, 3.757, 0.0]], "currents'_directions": {"[011]": [1.0, 0.0, 0.0], "[001]": [0.707, 0.707, 0.0]}, "atoms_A": [["Si", 3.811, 1.799, 7.408], ["Si", 1.935, -0.079, 7.4], ["Co", 1.933, 1.799, 8.702], ["Si", 1.935, -0.079, 10.033], ["Si", 3.811, 1.799, 10.037], ["Co", 3.814, -0.079, 11.353], ["Si", 3.809, 1.799, 12.704], ["Si", 1.935, -0.079, 12.696], ["Co", 1.932, 1.799, 14.037], ["Si", 1.922, -0.079, 15.349], ["Si", 3.818, 1.799, 15.345], ["Co", 3.803, -0.079, 16.729], ["Si", 3.516, 1.799, 18.106], ["Si", 1.899, -0.079, 17.875], ["H", 0.159, 1.799, 19.541]]}, "run_times": ["r²SCAN relaxation of a bulk crystal, in VASP, 4 runs (2 to 3 atoms): 14 to 49 s each on 16 vCPUs (AMD EPYC, Intel Xeon).", "r²SCAN bands of a bulk crystal, in VASP (3 atoms): 301 s on 32 vCPUs (AMD EPYC).", "PBEsol relaxation of a bulk crystal, in VASP, 4 runs (2 to 3 atoms): 5 to 26 s each on 16 vCPUs (AMD EPYC, Intel Xeon).", "PBEsol bands of a bulk crystal, in VASP (3 atoms): 138 s on 32 vCPUs (AMD EPYC).", "RPBE relaxation of a bulk crystal, in VASP, 4 runs (2 to 3 atoms): 9 to 20 s each on 16 vCPUs (AMD EPYC, Intel Xeon).", "RPBE bands of a bulk crystal, in VASP (3 atoms): 169 s on 32 vCPUs (AMD EPYC).", "PBEsol relaxation of a film, in VASP, 9 runs (14 to 15 atoms): 95 to 1,416 s each on 16 vCPUs (AMD EPYC, Intel Xeon).", "r²SCAN relaxation of a film, in VASP, 2 runs (14 to 15 atoms): 387 to 616 s each on 16 vCPUs (AMD EPYC).", "r²SCAN single point of a film, in VASP, 5 runs (14 to 15 atoms): 196 to 1,262 s each on 16 vCPUs (AMD EPYC, Intel Xeon).", "r²SCAN bands of a film, in VASP, 2 runs (14 to 15 atoms): 3,536 to 6,019 s each on 16 vCPUs (AMD EPYC, Intel Xeon).", "r²SCAN single point of a bulk crystal, in VASP, 2 runs (2 to 3 atoms): 27 to 85 s each on 16 vCPUs (AMD EPYC).", "PBEsol bands of a film, in VASP, 2 runs (14 to 15 atoms): 1,245 to 3,240 s each on 16 vCPUs (AMD EPYC, Intel Xeon).", "PBEsol single point of a bulk crystal, in VASP, 2 runs (2 to 3 atoms): 9 to 26 s each on 16 vCPUs (AMD EPYC, Intel Xeon).", "RPBE bands of a film, in VASP, 2 runs (14 to 15 atoms): 1,308 to 4,635 s each on 16 vCPUs (AMD EPYC, Intel Xeon).", "RPBE single point of a bulk crystal, in VASP, 2 runs (2 to 3 atoms): 9 to 27 s each on 16 vCPUs (AMD EPYC).", "PBEsol relaxation of a film, in VASP, which ended unfinished, 3 runs (15 atoms): 1,271 to 1,534 s each on 16 vCPUs (AMD EPYC, Intel Xeon).", "r²SCAN relaxation of a molecule, in VASP, 2 runs (2 atoms): 26 to 31 s each on 16 vCPUs (AMD EPYC).", "r²SCAN single point of a molecule, in VASP (2 atoms): 12 s on 16 vCPUs (AMD EPYC).", "PBEsol single point of a film, in VASP (14 atoms): 170 s on 16 vCPUs (AMD EPYC).", "PBEsol relaxation of a molecule, in VASP, 2 runs (2 atoms): 6 to 11 s each on 16 vCPUs (AMD EPYC, Intel Xeon).", "PBEsol single point of a molecule, in VASP (2 atoms): 7 s on 16 vCPUs (AMD EPYC).", "RPBE single point of a film, in VASP (14 atoms): 103 s on 16 vCPUs (Intel Xeon).", "RPBE relaxation of a molecule, in VASP, 2 runs (2 atoms): 6 to 25 s each on 16 vCPUs (AMD EPYC).", "RPBE single point of a molecule, in VASP (2 atoms): 8 s on 16 vCPUs (AMD EPYC)."]}